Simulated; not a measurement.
{"property": "capture of carriers at a defect's level", "host": "crystalline InGaZnO₄, with Ga and Zn ordered in rows", "formula": "InGaZnO4", "space_group": "P2/m", "defect": "a vacancy of Zn next to an interstitial H", "symbol": "v_Zn–H_i", "level": "(+2/+1)", "series": ["Capture at the levels of v_Zn–H_i in crystalline InGaZnO₄, with Ga and Zn ordered in rows", "Capture at the (+2/+1) level of v_Zn in crystalline InGaZnO₄, with Ga and Zn ordered in rows, alone and with a neighbouring defect", "Capture at the (+2/+1) level of H_i in crystalline InGaZnO₄, with Ga and Zn ordered in rows, alone and with a neighbouring defect"], "method": "Every value is calculated by DFT, and not measured, in our plane-wave PAW DFT code. Each is under its method's name: the screened hybrid HSE06; DD-r²SCAN, which is r²SCAN with a share of 1/ε∞ = 0.247 of unscreened exact exchange; the middle-range hybrid HISS; or plain r²SCAN, whose gap is too narrow. The cell has 168 sites, on r²SCAN's lattice, with one mean-value k-point and smooth cutoffs centred on 510 eV (HSE06 and HISS) and 540 eV (DD-r²SCAN and r²SCAN). Each charge's start came from a search of many sites, shapes and spins in r²SCAN and HSE06, on an earlier build. HSE06 relaxed those starts. To find two states that a downhill path joins, one charge's structure is then given the other charge and relaxed. Each method relaxed both states at those spins, and followed each along the line through the minima, with closed shells kept unpolarised. Lower electronic states were searched for at both minima's structures, and not at the other points. The points take a looser SCF tolerance than the default, which moved a test's energy by under 0.2 meV. Where the carrier leaves its orbital on the defect, the difference of the two curves is extended as a straight line. Levels have Kumagai and Oba's correction (Phys. Rev. B 89, 195205), and count from that method's own band edges. The ions beyond the cell are added, as a second vibration that a point charge displaces, to the relaxation energies, Huang–Rhys factors, light, barriers and cross-sections. Cross-sections follow Alkauskas, Yan and Van de Walle (Phys. Rev. B 90, 075202), on each method's anharmonic curves. All take HSE06's electron–phonon coupling with the bands within 26 meV of the edge, uncorrected for the cell's charge, and a point charge's Sommerfeld factor at HSE06's harmonic mean mass. That analysis is by our own code. There is no spin–orbit coupling, dispersion term, vibrational entropy or narrowing of the gap by vibrations.", "lab_check": {"result": "This kind missed most of the marks that were set before it was compared with measurements. Only its levels passed. The figures are HSE06's, mostly for Si, Ge and GaN, and no gate oxide or silicon nitride was checked.", "levels": "Passed in HSE06 and DD-r²SCAN, and missed in the other two. 55 of 57 were found, and missed by 0.13 eV on average (10% of the gap), and by up to 0.67. DD-r²SCAN's missed by 0.13, HISS's by 0.18 and r²SCAN's by 0.28. Differences within a host missed by 0.14 eV, which is 90% of their mean size, though those over 0.2 eV had the right sign in 93% of pairs. The only three in oxides (Ga₂O₃ and ZnO) were all about 0.4 eV too shallow (34 to 71% of their depth). HSE06's gaps of GaN and AlN are 8% too narrow, and the other hybrids' 5 to 16% too wide. Oxides' gaps may be further off.", "relaxation_energies": "Missed. 20 were too large by 0.17 eV on average (53% of the measured mean), as an offset and not a factor, and the other hybrids' were larger still. In GaN about 0.07 eV of that comes from how the measured ones are defined. Changes within a host were good to 28%, and those over 0.1 eV had the right sign in 96% of pairs. Ten phonon energies were 37% too low, largely as they leave out the ions beyond the cell.", "light": "Missed. All 16 energies were too low, by 0.45 eV on average (17%; DD-r²SCAN's missed by 12% and HISS's by 11%) and by up to 1.3 in ZnO, though changes over 0.2 eV within a host all had the right sign. Ten widths in GaN were within 11% on average, but their order was unreliable.", "cross_sections": "Missed badly. 30 of 44 got a value. The 16 that release under three times their relaxation energy were off by a median factor of 10, and by up to 10⁵. The other 14 were off by a median factor of about 6,000, and by up to 10¹⁰ or more, nearly all too low, as were all 7 at attractive centres.", "barriers": "Missed. The cross-sections' own had a value for only 11, which missed by 0.02 eV on average, or as much as their size. Of the 16 classical barriers on the curves, 8 were under 0.1 eV, and the rest were 0.12 to 2.3 eV. So a high barrier or a small cross-section here doesn't show that the real capture is slow."}, "known_error": "A random sample, of 69 levels of 25 defects, was repeated in HSE06 in a cell about twice as large, at one k-point. In gaps over 2 eV the levels moved by 0.3% of the gap on average, the relaxation energies by 1.5% of their mean and the barriers by 5% of theirs. In narrower gaps those were 1.3%, 7% and 27%, the last mostly in a few cases. Cross-sections typically moved under twofold, but at worst by over 10⁵ (in Ge). By the later, fuller set of those repeats, about one in nine distances between the minima, and one in seven Huang–Rhys factors, moved by 10% or more. Searching 26 crossings in all coordinates changed their barriers by about 20% of their mean, and lowered 5 by over 0.1 eV. In a small cell, VASP's HSE06 repeated 172 sums of the two relaxation energies to 0.3% of their mean in the wider gaps, and to 0.5% in the narrower. In one more it ended in another electronic state, and was 55% higher. A barrier that rests on an extended curve is rough. Searching 61 defects again, with three times the random moves, found a lower state at 7 of their 183 stable charges (4%).", "definitions": "Q is the mass-weighted distance along the straight line from the higher charge's minimum (x = 0) to the lower's (x = 1). A charge's relaxation energy is its energy at the other's structure above its own minimum. Its phonon energy is from the cell's curvature along Q about that minimum, and its Huang–Rhys factor counts the phonons in its relaxation. A barrier on the curves is the least classical energy at which the two states meet, with the carrier at its band's edge. Tunnelling or a crossing off the line can make a real activation energy far lower, and a repulsive centre's field adds to it. Marcus's is (released − λ)²/4λ, for the mean relaxation energy λ, where the two are within twofold. A capture is inverted if it releases more than the final charge's relaxation energy. Light's energies are vertical ones, between the level and that band's edge. They're given where they lie in the gap and both charges keep the carrier on the defect, and don't show that it glows. A width is at half height, for a Gaussian. It takes one vibration along the line for all those in the cell, and so is narrower than they would give wherever soft and stiff ones both take part. A cross-section is for direct capture by many phonons alone, into one final structure, and is the coefficient over √(3kT/m), with the density-of-states mass. It leaves out capture through excited or hydrogen-like states, other vibrations, Auger capture and light, so a real one can be far larger. The carrier is taken to be in its band, though many oxides trap holes by themselves. A host's atom between the sites, with an empty site beside it, has sometimes just swung aside by about 1 Å, with its bonds whole. A small v is a vacancy.", "notes_with_values_in_HSE06_unless_they_name_another_method": ["Some of these results are doubtful; see the notes after them."], "band_gap_eV": {"HSE06": 3.02, "DD-r²SCAN": 4.08, "HISS": 4.04, "r²SCAN": 1.79}, "level_above_valence_band_eV": {"HSE06": 0.3, "DD-r²SCAN": 0.94, "HISS": 0.83, "r²SCAN": -0.26}, "distance_between_the_minima_u½Å": {"HSE06": 2.88, "DD-r²SCAN": 3.21, "HISS": 3.3, "r²SCAN": 1.94}, "longest_move_of_an_atom_Å": {"HSE06": 0.19, "DD-r²SCAN": 0.22, "HISS": 0.23, "r²SCAN": 0.15}, "part_of_each_relaxation_energy_from_ions_beyond_the_cell_eV": 0.26, "states": [{"charge": 2, "net_spin_μB": 1, "structure_in_HSE06": "One O lies between the sites, with 1 O at 1.45 Å, 1 H at 1.70 Å and 1 In at 2.18 Å. One H lies between the sites, with 1 O at 0.99 Å. A 5-fold site of Zn is empty, 1.34 Å from the O and 1.05 Å from the H. A 4-fold site of O is empty, 1.21 Å from the O and 2.08 Å from the H. The two empty sites are 1.98 Å apart. Those two atoms are 1.70 Å apart.", "relaxation_is_a_rough_one_from_an_extended_curve_in": "r²SCAN", "relaxation_energy_eV": {"HSE06": 0.73, "DD-r²SCAN": 0.99, "HISS": 1.15, "r²SCAN": 0.62}, "phonon_energy_meV": {"HSE06": 26, "DD-r²SCAN": 27, "HISS": 28, "r²SCAN": 22}, "Huang_Rhys_factor": {"HSE06": 22.0, "DD-r²SCAN": 31.0, "HISS": 36.0, "r²SCAN": 20.0}}, {"charge": 1, "net_spin_μB": 0, "structure_in_HSE06": "One O lies between the sites, with 1 O at 1.46 Å, 1 H at 1.71 Å and 1 In at 2.16 Å. One H lies between the sites, with 1 O at 0.99 Å. A 5-fold site of Zn is empty, 1.39 Å from the O and 1.04 Å from the H. A 4-fold site of O is empty, 1.22 Å from the O and 2.09 Å from the H. The two empty sites are 1.98 Å apart. Those two atoms are 1.71 Å apart.", "relaxation_energy_eV": {"HSE06": 1.15, "DD-r²SCAN": 1.33, "HISS": 1.41, "r²SCAN": 0.76}, "phonon_energy_meV": {"HSE06": 31, "DD-r²SCAN": 31, "HISS": 31, "r²SCAN": 34}, "Huang_Rhys_factor": {"HSE06": 32.0, "DD-r²SCAN": 38.0, "HISS": 40.0, "r²SCAN": 19.0}}], "electron_capture": {"reaction": "v_Zn–H_i(+2) + e⁻ → v_Zn–H_i(+1)", "centre": "attractive", "energy_released_eV": {"HSE06": 2.72, "DD-r²SCAN": 3.14, "HISS": 3.21, "r²SCAN": 2.05}, "Marcus's_barrier_eV": {"HSE06": 0.84, "DD-r²SCAN": 0.85, "HISS": 0.73, "r²SCAN": 0.67}, "emitted_light_eV": {"HSE06": 1.57, "DD-r²SCAN": 1.82, "HISS": 1.8, "r²SCAN": 1.29}, "its_width_at_0_K_eV": {"HSE06": 0.51, "DD-r²SCAN": 0.52, "HISS": 0.53, "r²SCAN": 0.49}, "doubts_on_the_cross_section": "With the coupling at v_Zn–H_i(+2) instead, HSE06 gives 4.9e-22 cm². An attractive centre often captures much faster through its hydrogen-like states.", "direct_multiphonon_cross_section_at_300_K_cm²": {"HSE06": 2.8e-20, "DD-r²SCAN": 7.5e-22, "HISS": 1.5e-21, "r²SCAN": 1.3e-18}, "its_range_among_the_hybrids_in_decades": 1.6, "in_HSE06": {"coupling_eV_per_u½Å": 0.0071, "coupling_taken_at": "v_Zn–H_i(+1)", "Sommerfeld_factor_at_300_K": 14.0, "coefficient_at_300_K_cm³_per_s": 6.5e-13, "cross_section_cm²": {"150 K": 1.3e-21, "450 K": 3.2e-19}, "its_activation_energy_near_300_K_eV": 0.15}}, "hole_capture": {"reaction": "v_Zn–H_i(+1) + h⁺ → v_Zn–H_i(+2)", "centre": "repulsive", "energy_released_eV": {"HSE06": 0.3, "DD-r²SCAN": 0.94, "HISS": 0.83, "r²SCAN": -0.26}, "barrier_rests_on_an_extended_curve_in": "DD-r²SCAN, HISS and r²SCAN", "barrier_on_the_curves_eV": {"DD-r²SCAN": 0.0, "HISS": 0.04}, "Marcus's_barrier_eV": {"HSE06": 0.11, "DD-r²SCAN": 0.01, "HISS": 0.04, "r²SCAN": 0.33}, "absorbed_light_that_frees_the_carrier_eV": {"HSE06": 1.45, "DD-r²SCAN": 2.27, "HISS": 2.24, "r²SCAN": 0.5}, "doubts_on_the_cross_section": "With the coupling at v_Zn–H_i(+1) instead, HSE06 gives 2.4e-20 cm².", "direct_multiphonon_cross_section_at_300_K_cm²": {"HSE06": 5.3e-19, "DD-r²SCAN": 1.5e-17, "HISS": 4.6e-18, "r²SCAN": 7.7e-24}, "its_range_among_the_hybrids_in_decades": 1.5, "in_HSE06": {"coupling_eV_per_u½Å": 0.029, "coupling_taken_at": "v_Zn–H_i(+2)", "Sommerfeld_factor_at_300_K": 0.00055, "coefficient_at_300_K_cm³_per_s": 4.3e-12, "cross_section_cm²": {"150 K": 1.3e-20, "450 K": 3.1e-18}, "its_activation_energy_near_300_K_eV": 0.13}}, "agreement_between_methods": {"the_level_lies": {"in the gap's lower half": "HSE06, DD-r²SCAN and HISS", "outside the gap": "r²SCAN"}, "the_lower_barrier_on_the_curves_is": {"the hole's": "HSE06, DD-r²SCAN and HISS", "neither, within 0.05 eV or both too high": "r²SCAN"}, "the_electron's_capture_is": {"inverted": "HSE06, DD-r²SCAN, HISS and r²SCAN"}, "the_hole's_capture_is": {"not inverted": "HSE06, DD-r²SCAN, HISS and r²SCAN"}, "range_of_λ_among_the_hybrids_as_percent_of_its_mean": 30}, "atoms_in_HSE06": {"orbital_that_takes_the_carrier": "By Löwdin's projections at x = 0.5 and one k-point, which can make like atoms differ, it has 59% on O4 (mostly p), 8% on O1 (mostly p), 6% on O9 (mostly p) and 6% on O10 (mostly p), and 3% on the half of the atoms that is furthest from the defect.", "bonds_and_near_distances_that_change_most_Å_from_+2_to_+1": ["Zn2–O4 2.431 → 2.159", "Zn2–O11 1.961 → 2.092", "O1–O4 2.942 → 3.047", "Ga3–O4 1.930 → 1.828", "Ga2–O4 1.930 → 1.830", "Ga2–O10 2.128 → 2.214", "Ga3–O9 2.113 → 2.193", "O1–O5 3.565 → 3.610", "O4–O3 3.409 → 3.448"], "shortest_distances_between_a_vacancy's_neighbours_Å": ["O–O 1.45 → 1.46 (3.07 in the perfect crystal)", "O–O 2.67 → 2.67 (3.07 in the perfect crystal)", "O–O 2.85 → 2.85 (2.72 in the perfect crystal)", "O–O 2.94 → 3.05 (2.97 in the perfect crystal)", "O–O 2.98 → 3.01 (2.72 in the perfect crystal)", "O–O 3.07 → 3.05 (2.92 in the perfect crystal)"], "columns": "atom | place at x = 0, in Å from the defect's middle | move to x = 1, in Å | moments at x = 0 and 1, in μB | Bader charges likewise", "nearest_atoms": ["H1 | -0.03 0.85 0.62 | -0.01 -0.01 0.02 | 0.00 0.00 | 0.65 0.65", "O1 | 0.50 -0.50 -0.27 | 0.06 0.04 -0.02 | 0.03 0.00 | -0.67 -0.69", "O2 | -0.14 1.74 1.04 | -0.01 0.00 0.02 | 0.00 0.00 | -1.32 -1.32", "O3 | 1.36 -1.00 0.79 | 0.03 0.01 -0.01 | 0.01 0.00 | -0.74 -0.75", "O4 | -2.03 -1.21 1.05 | 0.00 0.01 0.08 | 0.76 0.00 | -0.82 -1.32", "In1 | 1.51 -1.17 -2.09 | 0.01 0.00 -0.01 | 0.00 0.00 | 1.98 1.97", "In2 | -1.99 -1.21 -2.32 | 0.00 0.00 0.07 | 0.00 0.00 | 1.94 1.94", "In3 | -0.20 1.90 -2.28 | 0.00 -0.01 0.02 | 0.00 0.00 | 1.94 1.94", "O5 | -0.14 -0.12 3.22 | 0.03 0.01 0.02 | 0.01 0.00 | -1.31 -1.32", "Ga1 | 1.47 2.72 0.87 | 0.00 -0.01 0.01 | 0.00 0.00 | 2.01 2.00", "Zn1 | -1.88 2.68 0.79 | -0.01 -0.02 0.01 | 0.00 0.00 | 1.38 1.37", "O6 | 1.37 0.75 -3.05 | 0.00 0.00 0.00 | 0.00 0.00 | -1.29 -1.29", "O7 | -1.79 0.73 -3.18 | 0.00 -0.01 0.01 | 0.00 0.00 | -1.30 -1.31", "O8 | -0.22 -2.01 -3.18 | -0.01 0.01 0.01 | 0.00 0.00 | -1.31 -1.31", "Zn2 | -1.82 -1.08 3.48 | -0.02 -0.01 -0.19 | 0.02 0.00 | 1.36 1.37", "Ga2 | -1.91 -3.12 0.86 | -0.01 0.11 0.02 | 0.01 0.00 | 2.00 1.99", "Ga3 | -3.63 -0.15 0.85 | 0.08 -0.06 0.02 | 0.01 0.00 | 2.00 1.99", "O9 | -3.53 -0.22 2.96 | -0.07 0.05 0.11 | 0.05 0.00 | -1.31 -1.34", "O10 | -1.93 -3.00 2.98 | 0.01 -0.08 0.11 | 0.05 0.00 | -1.31 -1.34", "O11 | -1.82 -1.08 5.44 | 0.00 0.00 -0.06 | 0.00 0.00 | -1.30 -1.30"]}, "curves_in_HSE06": {"columns": "x | Q in u½Å | the cell's energy in eV above its own minimum, of v_Zn–H_i(+2) | of v_Zn–H_i(+1). Brackets mark a point that the curve leaves out, as one charge's electrons are changing their state there or before it, and a dash one that wasn't obtained.", "points": ["-1.87 | -5.39 | 2.606 | 6.268", "-1.39 | -4.00 | 1.406 | 4.532", "-0.93 | -2.67 | 0.610 | 3.061", "-0.48 | -1.39 | 0.160 | 1.875", "0.00 | 0.00 | 0.000 | 0.889", "0.25 | 0.72 | 0.039 | 0.511", "0.50 | 1.44 | 0.145 | 0.233", "0.75 | 2.16 | 0.296 | 0.060", "1.00 | 2.88 | 0.468 | 0.000", "1.39 | 3.99 | (0.766) | 0.152", "1.76 | 5.06 | – | 0.619", "2.12 | 6.10 | – | 1.425", "2.47 | 7.13 | – | 2.634"]}, "host_crystal": {"primitive_cell_Å": ["6.6346 0.0248 0.0275", "-1.6479 2.8543 0.0000", "1.6985 0.9806 8.6074"], "supercell_matrix": [[-2, -3, 1], [0, 3, -1], [-1, -3, -1]], "nearest_image_Å": 13.2, "means_over_directions_in_r²SCAN": {"optical_permittivity": 4.05, "static_permittivity": 11.9, "mean_longitudinal_optical_phonon_meV": 70}, "masses_of_one_band_and_valley_in_HSE06": {"electron": {"density_of_states": 0.25, "harmonic_mean": 0.25}, "hole": {"density_of_states": 2.1, "harmonic_mean": 1.7}}}, "notes_on_the_results": {"notes_with_values_in_HSE06_unless_they_name_another_method": ["In DD-r²SCAN and HISS the carrier changes its orbital on the defect between the minima. The curves keep to one orbital, so barriers beyond that change are less sure.", "In r²SCAN the level lies outside the gap, so one of the two charges would give up its carrier to a band."]}, "run_times": ["HSE06 relaxation and search for lower electronic states in our DFT code, 3 runs (168 atoms): 22 to 28 s each on one H200.", "HSE06 in our DFT code: both charges' relaxations, the points of both curves, and the searches for lower electronic states (168 atoms): 193 s on one H200.", "HSE06 relaxation of the perfect supercell, and band edges in the primitive cell, in our DFT code (168 atoms): 20 s on one H200.", "HSE06 electron–phonon couplings with the band edges in our DFT code (168 atoms): 145 s on one H200.", "DD-r²SCAN in our DFT code: both charges' relaxations, the points of both curves, and the searches for lower electronic states (168 atoms): 258 s on one H200.", "DD-r²SCAN relaxation of the perfect supercell, and band edges in the primitive cell, in our DFT code (168 atoms): 27 s on one H200.", "HISS in our DFT code: both charges' relaxations, the points of both curves, and the searches for lower electronic states (168 atoms): 301 s on one H200.", "HISS relaxation of the perfect supercell, and band edges in the primitive cell, in our DFT code (168 atoms): 41 s on one H200.", "r²SCAN in our DFT code: both charges' relaxations, the points of both curves, and the searches for lower electronic states (168 atoms): 1,837 s on 32 vCPUs (AMD EPYC).", "r²SCAN relaxation of the perfect supercell, and band edges in the primitive cell, in our DFT code (168 atoms): 18 s on 32 vCPUs (AMD EPYC)."]}